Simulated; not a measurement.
{"formula": "SnP2S6", "space_group": "R3", "property": "the gap and the moments in HISS, a hybrid with two range separations", "method": {"name": "a middle-range hybrid, starting from the crystal as relaxed in r²SCAN+rVV10", "program": "dft", "run_in": "HISS", "in_general": "HISS has exact exchange only at middle range (Lucero et al., 2012). Spin–orbit coupling and zero-point motion are left out. Allowing for those, in our tests it usually beat HSE06 in main-group semiconductors above 1.5 eV (tetrahedral ones mostly within 0.3), copper and silver halides, and wide-gap ionic crystals, though there it stays too narrow. Narrower gaps were too wide, and transition-metal oxides' by up to 3 eV. The DFT code gives the levels and the moments, and our own scripts find the band edges among them.", "caveats": ["The authors of HISS fitted its three parameters partly to the band gaps of a small set of solids, and this crystal may have been among them."]}, "notes": ["The DFT code calculated the crystal as relaxed in r²SCAN+rVV10, with no atom moved, in HISS, which has exact exchange only at middle range, on PBE: at most 36%, where two electrons are 0.8 Å apart, and none where they meet or are far apart."], "values": {"band_gap_by_HISS_in_eV": 2.58, "excess_of_the_least_direct_gap_over_the_band_gap_by_HISS_in_eV": 0.21}, "structure": {"cell": {"a": 6.017, "c": 19.484}, "sites": [["Sn", "3a", 0, 0, 0], ["P", "3a", 0, 0, 0.2757], ["P", "3a", 0, 0, 0.3896], ["S", "9b", 0.0122, 0.3393, 0.0845], ["S", "9b", 0.0132, 0.676, 0.9148]], "relaxed_in": "r²SCAN+rVV10", "starting_structure": "a calculated one from the Materials Project"}, "notes_on_the_results": {"notes": ["Band gap (HISS): 2.58 eV, indirect, from a point near k = (0.68, −0.34, 0.25) to Γ. The least direct gap is 2.79 eV, at a point near k = (0.66, −0.35, 0.21). r²SCAN+rVV10's own gap is 1.56 eV, and its least direct gap is 1.73 eV. Here k is in the reciprocal axes of the conventional cell."]}, "run_times": {"this_calculation": ["HISS single point with band energies (9 atoms, 4×4×4 k-mesh, bands at 4 k-points): 46 s on 16 vCPUs (AMD EPYC)."]}}